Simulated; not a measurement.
{"formula": "Mg3Mn4O7", "space_group": "Immm", "property": "effective masses", "method": {"name": "r²SCAN+U without spin–orbit coupling or phonons, as the bare bands' conductivity masses, averaged over each edge's carriers at 300 K", "program": "The DFT code and BoltzTraP2 26.3.1"}, "notes": ["A carrier's mass is the harmonic mean over directions.", "The distance to the next band is the least at one k-point, among the states within 0.1 eV of the edge.", "The moments are held in their order, which a real crystal may have lost at 300 K. Another order, even of nearly the same energy, can halve or double a heavy mass.", "These masses can depend strongly on the U, and with the same U two codes differed by a quarter in one of our tests. Real carriers in such a crystal may hop as small polarons, which are left out.", "The remaining notes are on the crystal's structure and ground state.", "In our tests on oxides of divalent Mn or Ni, the gap in r²SCAN with a U was mostly too narrow, by up to 1.8 eV.", "r²SCAN+U can choose the wrong magnetic order, or give one to a crystal that really has none."], "caution": "Some of these results are doubtful; see the notes after them.", "values": {"electron_mass_mₑ": 0.34, "electron_masses_by_direction_mₑ": {"along b": 0.34, "along c": 0.34, "along a": 0.35}, "electron_density_of_states_mass_mₑ": 0.34, "effective_density_of_conduction_states_at_300_K_per_cm3": 4.9e+18, "distance_to_the_next_conduction_band_of_its_spin_eV": 1.5, "hole_mass_mₑ": 4.6, "hole_masses_by_direction_mₑ": {"along b": 2.5, "along a": 4.2, "along c": 42}, "hole_density_of_states_mass_mₑ": 8.5, "effective_density_of_valence_states_at_300_K_per_cm3": 6.2e+20, "distance_to_the_next_valence_band_of_its_spin_eV": 0.0}, "structure": {"cell": {"a": 3.059, "b": 4.356, "c": 21.646}, "sites": [["Mg", "2a", 0, 0, 0], ["Mg", "4i", 0, 0, 0.1412], ["Mn", "4i", 0, 0, 0.2851], ["Mn", "4i", 0, 0, 0.4286], ["O", "2d", 0.5, 0, 0.5], ["O", "4j", 0.5, 0, 0.0703], ["O", "4j", 0.5, 0, 0.2085], ["O", "4j", 0.5, 0, 0.3565]], "relaxed_in": "r²SCAN+U (U = 1.7 eV on Mn)", "starting_structure": "a calculated one from the Materials Project"}, "ground_state": {"method": "r²SCAN+U", "program": "dft", "energy_above_hull_meV_per_atom": 27, "magnetic_order": "antiferromagnetic"}, "notes_on_the_results": {"notes": ["The magnetic cell is twice as large as the crystal's primitive cell. That folds the bands, so the next band can be the same one, brought from another wavevector."], "on_the_method": {"known_error": "We have no test on magnets or on bands as narrow as its holes', whose masses depend strongly on the functional and the U, and whose real carriers often hop as small polarons."}}, "run_times": {"this_property": ["r²SCAN+U single point with band energies, 6 runs (28 atoms, 162 k-points, spin-polarised): from 26 s (bands at 64 k-points) to 93 s (bands at 320 k-points) on 16 vCPUs (AMD EPYC), summing to 6.3 min.", "BoltzTraP2, band interpolation and Boltzmann transport (28 atoms, 18 bands, 644 irreducible k-points): 46 s on 4 vCPUs (AMD EPYC).", "Together these used 1.7 vCPU-hours."]}}